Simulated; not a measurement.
{"formula": "CrV2O4", "space_group": "I4_1/a", "property": "refractive index and optical absorption", "method": {"name": "r²SCAN+U by independent particles, moved to HSE06's gap, without excitons, local fields, phonons or spin–orbit coupling", "program": "dft", "known_error": "We have no test on magnets, and in our tests on 54 other crystals with direct gaps over 1.2 eV, it missed the refractive index measured below the gap by 3% on average."}, "notes": ["HSE06 can hold up moments and open a false gap in a compound that is really a metal, as many with one d electron or a mixed valence are.", "The onsets share the error of HSE06's gap. In our tests on 44 magnetic insulators of 3d metals, HSE06 missed the measured gap, mostly an edge of absorption, by 0.7 eV on average, and was usually too wide.", "Coordinates of k are in the reciprocal axes of the conventional cell.", "The remaining notes are on the crystal's structure and ground state.", "In our tests on oxides, the gap in r²SCAN with a U missed measured ones by 0.5 eV on average, and was about as often too wide as too narrow.", "r²SCAN+U can choose the wrong magnetic order, or give one to a crystal that really has none.", "With a U, an order of the d orbitals can distort a crystal far more than it really does."], "caution": "Some of these results are doubtful; see the notes after them.", "values": {"refractive_index_at_long_wavelengths": 2.5, "electronic_permittivity": 6.27, "refractive_index_at_589_nm": 3.21, "refractive_index_at_589_nm_by_polarisation": {"across c": 3.23, "along c": 3.19}, "birefringence_at_long_wavelengths": 0.085, "birefringence_at_589_nm": 0.036, "abbe_number": null, "onset_of_direct_absorption_at_1_per_μm_eV": 2.17, "onset_above_band_gap_eV": 0.32, "onset_of_direct_absorption_at_10_per_μm_eV": 2.25, "direct_absorption_at_589_nm_per_μm": 0, "efficiency_of_an_ideal_solar_cell_0.5_μm_thick_by_direct_absorption_percent": 15.7}, "structure": {"origin_choice": 2, "cell": {"a": 6.314, "c": 7.484}, "sites": [["Cr", "4a", 0, 0.25, 0.125], ["V", "8d", 0, 0, 0.5], ["O", "16f", 0.0067, 0.044, 0.7653]], "relaxed_in": "r²SCAN+U (U = 1 eV on Cr and 1 eV on V)", "starting_structure": "a calculated one from the Open Quantum Materials Database"}, "ground_state": {"method": "r²SCAN+U", "program": "dft", "energy_above_hull_meV_per_atom": 94, "magnetic_order": "ferromagnetic"}, "notes_on_the_results": {"notes": ["Every transition is moved up by 1.44 eV, which makes the least direct gap 2.17 eV, as in HSE06. The band gap in HSE06 is 1.86 eV, and without a phonon or the flip of a spin nothing is absorbed between the two.", "The transition across r²SCAN+U's least direct gap, at a point near k = (0, 0, 0.67), is weak: its Kane energy 2|p|²/m is 0.12 eV, as a mean over polarisations (0.19 across c and 0.00 along c). That is summed over the 2 transitions within about 0.03 eV of the lowest. No transition at that point up to 3.0 eV higher has a mean Kane energy of 1 eV. But absorption is strong just above that gap, so the transition across the least direct gap doesn't describe the edge.", "The polarisations' onsets lie close together: their spread, from where one reaches 1 per μm to where all do, is 0.04 eV.", "Up to 9 eV, the mean ε₂, smoothed by 0.1 eV, has peaks of 6.9 at 2.4 eV, 3.7 at 4.9 eV and 2.6 at 6.5 eV.", "The mean index doesn't rise from 656 nm to 486, where it is 2.89 and 2.78, so it has no Abbe number.", "Sunlight (AM1.5G) offers 18.1 mA/cm² above the band gap of 1.86 eV, of which a film 500 nm thick on a mirror, with no reflection at its front, absorbs 11.0 by direct transitions. With only the radiative loss of a perfect absorber with that gap, a film's efficiency would be 15.7%. That is as uncertain as the absorption near the edge.", "The shift exceeds the gap that it corrects, so the strength of the absorption near the edge is uncertain. Where that absorption is strong, the index is uncertain too, even at long wavelengths. In a magnet one shift for all transitions is crude, and those within an ion's own shell, which colour many such crystals, are missing.", "The remaining notes are on the crystal's structure and ground state.", "The crystal's structure is within 0.1 Å of space group I4_1/amd.", "The crystal's relaxation began in space group I4_1/amd with 14 atoms in the primitive cell, and didn't keep that symmetry.", "Another structure of this formula, one built by analogy in space group Imma, lies 62 meV per atom below the crystal.", "The lowest calculated mixture of competing phases rests on the fitted energy of Cr, with which that metal's compounds are usually off by 0.1 eV for each of its atoms, and seldom by over 0.3. Alloys and other metal-rich compounds of Cr are left out in r²SCAN+U, and one of them might lower the mixture."]}, "run_times": {"this_property": ["HSE06 single point with band energies (14 atoms, 4×4×4 k-mesh, bands at 3 k-points, spin-polarised): 41 s on 16 vCPUs (AMD EPYC).", "r²SCAN+U single point with independent-particle optics (14 atoms, 288 k-points, 144-point k-mesh for the optics, 138 bands, k·p interpolation between the k-points, spin-polarised): 29 s on 16 vCPUs (AMD EPYC).", "r²SCAN+U single point with independent-particle optics (14 atoms, 288 k-points, 1 k-point for the optics, 48 empty bands, spin-polarised): 26 s on 16 vCPUs (AMD EPYC).", "Together these used 26 vCPU-minutes."]}}